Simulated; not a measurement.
{"formula": "Sr6IrAu3", "space_group": "P2_1/c", "property": "plasma frequency and Fermi velocity", "method": {"name": "r²SCAN", "program": "The DFT code and BoltzTraP2 26.3.1", "known_error": "In our tests on 28 metals, its plasma frequencies missed the measured ones by 13% in the median and were mostly too high, most of all in the magnets Fe and FeSn, at 1.7 and 2.6 times the measured."}, "notes": ["BoltzTraP2 interpolated the bands from 13456 irreducible k-points. The sums over the Fermi surface are at 300 K, without spin–orbit coupling. The plasma frequency is Drude's, unscreened. All electrons are taken to have one mean free path λ, which isn't calculated. Correlations that make electrons heavier are left out."], "structure": {"cell": {"a": 7.564, "b": 8.236, "c": 13.108, "beta": 122.54}, "sites": [["Sr", "4e", 0.0883, 0.0524, 0.2428], ["Sr", "4e", 0.237, 0.6928, 0.0747], ["Sr", "4e", 0.3793, 0.1716, 0.0635], ["Ir", "2a", 0, 0, 0], ["Au", "2d", 0.5, 0, 0.5], ["Au", "4e", 0.3091, 0.1079, 0.7603]], "relaxed_in": "r²SCAN", "starting_structure": "a calculated one from the Alexandria database"}, "values": {"plasma_frequency_eV": 1.5, "rms_fermi_velocity_1e5_m_per_s": 2.72, "resistivity_times_mean_free_path_1e-16_ohm_m2": 66.8, "lowest_plasma_frequency_eV": 1.06, "highest_plasma_frequency_eV": 2.0, "resistivity_times_mean_free_path_along_best_axis_1e-16_ohm_m2": 42.0, "resistivity_times_mean_free_path_along_worst_axis_1e-16_ohm_m2": 113}, "ground_state": {"method": "r²SCAN", "program": "dft", "energy_above_hull_meV_per_atom": 68, "magnetic_order": "none"}, "notes_on_the_results": {"notes": ["The plasma frequency is 2.00 eV along b, 1.28 at 14° from [10−1] and 1.06 at 20° from [101], with a root mean square of 1.50. On their own k-mesh, these sums have 0.40 states per eV and atom at the Fermi level.", "The resistivity times λ is 42.0 × 10⁻¹⁶ Ω m² along b, 81.5 at 6° from [10−1] and 113 at 26° from the normal to the bc plane, with a harmonic mean of 66.8."]}, "run_times": {"this_property": ["r²SCAN single point with band energies, 40 runs (20 atoms, 72 k-points): from 42 s (bands at 39 k-points) to 4.4 min (bands at 672 k-points) on 16 vCPUs, summing to 93 min.", "BoltzTraP2, band interpolation and Boltzmann transport, 5 runs (20 atoms, 12 bands): from 3 s (39 irreducible k-points) to 17 s (1,740 irreducible k-points) on 4 vCPUs, summing to 32 s.", "BoltzTraP2, band interpolation and Boltzmann transport, 2 runs (20 atoms, 12 bands): 49 s (4,777 irreducible k-points) and 8.8 min (13,456 irreducible k-points) on 32 vCPUs.", "Together these used 30 vCPU-hours."]}}